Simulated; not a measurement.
{"formula": "Cs2SnVBr6", "space_group": "Fm-3m", "property": "refractive index and optical absorption", "method": {"name": "r²SCAN+U+rVV10 by independent particles, moved to HSE06's gap, without excitons, local fields, phonons or spin–orbit coupling", "program": "dft", "known_error": "We have no test on magnets, and in our tests on 54 other crystals with direct gaps over 1.2 eV, it missed the refractive index measured below the gap by 3% on average."}, "notes": ["In a magnet one shift for all transitions is crude, and those within an ion's own shell, which colour many such crystals, are missing. Its magnetic order, with its orbitals, has less symmetry than the given structure, and so adds to any difference between polarisations. Domains, or warmth, would average that part out.", "The onsets share the error of HSE06's gap. In our tests on 44 magnetic insulators of 3d metals, HSE06 missed the measured gap, mostly an edge of absorption, by 0.7 eV on average, and was usually too wide.", "The remaining notes are on the crystal's structure and ground state.", "In our tests on five chlorides and bromides, the gap in r²SCAN with a U was up to 1.5 eV too narrow.", "r²SCAN+U+rVV10 can choose the wrong magnetic order, or give one to a crystal that really has none."], "caution": "Some of these results are doubtful; see the notes after them.", "values": {"refractive_index_at_long_wavelengths": 1.99, "electronic_permittivity": 3.96, "refractive_index_at_589_nm": 2.08, "abbe_number": 15, "onset_of_direct_absorption_at_1_per_μm_eV": 3.38, "onset_above_band_gap_eV": 0.1, "onset_of_direct_absorption_at_10_per_μm_eV": 4.05, "direct_absorption_at_589_nm_per_μm": 0, "efficiency_of_an_ideal_solar_cell_0.5_μm_thick_by_direct_absorption_percent": 1.4}, "structure": {"cell": {"a": 11.088}, "sites": [["Cs", "8c", 0.25, 0.25, 0.25], ["Sn", "4a", 0, 0, 0], ["V", "4b", 0.5, 0.5, 0.5], ["Br", "24e", 0.2615, 0, 0]], "relaxed_in": "r²SCAN+U+rVV10 (U = 1 eV on V)", "starting_structure": "a calculated one from the Alexandria database"}, "ground_state": {"method": "r²SCAN+U+rVV10", "program": "dft", "energy_above_hull_meV_per_atom": 37, "magnetic_order": "antiferromagnetic"}, "notes_on_the_results": {"notes": ["Every transition is moved up by 0.78 eV, which makes the least direct gap 3.33 eV, as in HSE06. The band gap in HSE06 is 3.28 eV, and without phonons nothing is absorbed between the two.", "The transition across r²SCAN+U+rVV10's least direct gap is forbidden or nearly so: its Kane energy 2|p|²/m is under 0.01 eV. The first transition at that point whose mean Kane energy is 1 eV or more lies 0.78 eV higher.", "The polarisations' onsets lie close together: their spread, from where one reaches 1 per μm to where all do, is 0.01 eV.", "Up to 10 eV, the mean ε₂, smoothed by 0.1 eV, has peaks of 6.5 at 4.2 eV, 3.9 at 5.3 eV, 4.4 at 6.7 eV and 4.0 at 8.6 eV.", "The order of its spins splits polarisations that the given structure makes alike, so the spread of the onsets is unsure, and the birefringence may owe something to that order."]}, "run_times": {"this_property": ["HSE06 single point with band energies (20 atoms, 16 k-points, bands at 4 k-points, spin-polarised): 72 s on 16 vCPUs (Intel Xeon).", "r²SCAN+U+rVV10 single point with independent-particle optics (20 atoms, 64 k-points, 214 bands, k·p interpolation between the k-points, spin-polarised): 92 s on 16 vCPUs (Intel Xeon).", "r²SCAN+U+rVV10 single point with independent-particle optics (20 atoms, 64 k-points, 1 k-point for the optics, 57 empty bands, spin-polarised): 55 s on 16 vCPUs (Intel Xeon).", "Together these used 58 vCPU-minutes."]}}